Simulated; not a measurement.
{"formula": "Ba2SmUS6", "space_group": "P2_1/c", "property": "relaxed structure and formation energy", "method": {"name": "r²SCAN+rVV10", "program": "Our DFT code, and our DFT code for spin–orbit coupling", "known_error": "On compounds of Pa to Cm in our tests, with or without rVV10, it missed over 50 measured formation enthalpies by 0.07 to 0.08 eV per atom and 147 volumes by 2.2% on average. Its competing phases and elements may have used any of our builds. Put on one zero, their energies agreed within 0.13 meV per atom in nine of ten, but about one magnetic run in fifty ended in another state."}, "notes": ["A learned potential took the relaxation's first steps, and DFT finished it. No distortion of lower symmetry was looked for, except any that an order of spins or orbitals brings, so the crystal may be unstable against one.", "The values with spin–orbit coupling rest on a further run, with no atom moved and the spins started along c. All the others leave it out. With Pa to Cm we haven't tested the coupling's effect on the formation energy against measurement, and it can differ much between functionals and between programs.", "The hull is built from a list of measured and predicted phases of these elements, in the same method. Most of those were relaxed by a learned potential and then loosely by DFT, which in a few left the potential's cell as it was.", "A label such as S1 counts that element's sites, in the structure's order.", "Our list of phases has no other structure of this formula, so none was compared.", "Sm is calculated as trivalent, with its 4f electrons held in the core, so their moment and levels are left out. Its PAW file is pslibrary's, regenerated with an added f projector that was set by agreement with VASP.", "A partly filled 5f shell has several states in r²SCAN, and a calculation can end in one that is up to 0.1 eV per atom above the lowest, with another gap and another ranking of the magnetic orders.", "The moments on uranium are the spins alone, without the orbital moment, which opposes the spin and is usually as large or larger. The real moments on uranium, and their order, may be quite different, or they may vanish.", "Uranium has no stable isotope, so this crystal is radioactive.", "Its gap is called direct or indirect in the zone of the magnetic cell, which is twice as large as the crystal's primitive cell and folds its bands. r²SCAN puts the filled 5f levels of uranium too high and the empty ones too low, so the real gap may be much wider than r²SCAN's.", "With spin–orbit coupling a gap in r²SCAN+rVV10 is usually too narrow, so it needn't be nearer the real one than the gap without.", "r²SCAN+rVV10 can choose the wrong magnetic order, or give one to a crystal that really has none."], "structure": {"cell": {"a": 7.19, "b": 7.482, "c": 12.592, "beta": 124.75}, "sites": [["Ba", "4e", 0.2675, 0.0642, 0.7499], ["Sm", "2a", 0, 0, 0], ["U", "2d", 0.5, 0, 0.5], ["S", "4e", 0.1677, 0.0211, 0.2573], ["S", "4e", 0.2521, 0.6938, 0.0457], ["S", "4e", 0.3565, 0.2086, 0.0475]], "relaxed_in": "r²SCAN+rVV10", "before_relaxation": {"source": "a calculated one from the Alexandria database", "space_group": "P2_1/c", "cell": {"a": 7.258, "b": 7.542, "c": 12.69, "beta": 124.79}, "sites": [["Ba", "4e", 0.267, 0.0623, 0.7496], ["Sm", "2a", 0, 0, 0], ["U", "2d", 0.5, 0, 0.5], ["S", "4e", 0.1697, 0.0223, 0.2578], ["S", "4e", 0.2559, 0.6966, 0.0454], ["S", "4e", 0.3535, 0.212, 0.0477]]}}, "values": {"formation_energy_eV_per_atom": -2.215, "energy_above_hull_meV_per_atom": 0, "band_gap_eV": 1.4, "gap_is_direct": true, "least_direct_gap_eV": 1.4, "density_g_per_cm3": 5.1, "volume_Å3_per_atom": 27.83, "magnetic_order_without_4f_moments": "antiferromagnetic", "kind_of_order_is_decided_in_this_method": true, "net_moment_without_4f_moments_μB_per_formula_unit": 0.0, "formation_energy_with_spin_orbit_eV_per_atom": -2.226, "band_gap_with_spin_orbit_eV": 1.19, "dimensions_of_bonding": 3, "is_polar": false, "nearest_neighbours_Å": {"U–S": 2.6, "Sm–S": 2.74, "Ba–S": 3.14}, "neighbours": {"Ba": "8 S at 3.14 to 3.59 Å [1 more S at 4.16 Å]", "Sm": "6 S (2 at 2.74, 2 at 2.76 and 2 at 2.77 Å) [SmS₆ octahedron]", "U": "6 S (4 at 2.60 and 2 at 2.62 Å) [US₆ octahedron]", "S1": "1 U at 2.60 Å, 1 Sm at 2.74 Å and 2 Ba at 3.14 and 3.20 Å", "S2": "1 U at 2.60 Å, 1 Sm at 2.77 Å and 3 Ba (1 at 3.17, 1 at 3.42 and 1 at 3.59 Å)", "S3": "1 U at 2.62 Å, 1 Sm at 2.76 Å and 3 Ba (1 at 3.18, 1 at 3.41 and 1 at 3.59 Å)"}, "lowest_mixture_of_other_formulas": [{"formula": "BaSm2S4", "space_group": "Pnma", "share_of_atoms": 0.35, "formation_energy_eV_per_atom": -2.475, "structure_is_from": "the Materials Project"}, {"formula": "Ba2US4", "space_group": "Pbam", "share_of_atoms": 0.292, "formation_energy_eV_per_atom": -2.22, "structure_is_from": "Alexandria"}, {"formula": "Ba2US6", "space_group": "P4_2/nmc", "share_of_atoms": 0.225, "formation_energy_eV_per_atom": -1.781, "structure_is_from": "the Materials Project"}, {"formula": "BaU2S5", "space_group": "P2_1/c", "share_of_atoms": 0.133, "formation_energy_eV_per_atom": -2.038, "structure_is_from": "the Materials Project"}], "energy_above_that_mixture_meV_per_atom": -29}, "notes_on_the_results": {"notes": ["Through its 8 S, Ba shares faces with 1 Sm and 1 U, edges with 4 Ba, 2 Sm and 2 U, and corners with 6 Ba, 1 Sm and 1 U. Through its 6 S, Sm shares faces with 2 Ba, edges with 4 Ba, and corners with 2 Ba and 6 U. Through its 6 S, U shares faces with 2 Ba, edges with 4 Ba, and corners with 2 Ba and 6 Sm.", "The formation energy is relative to bcc Ba, rhombohedral Sm (with weak antiferromagnetic 5d moments in r²SCAN+rVV10; another order or stacking of that metal may lie slightly lower), α-U and orthorhombic S₈.", "The relaxed crystal is itself among the listed phases, one from Alexandria.", "Formation energies here have false steps from one lanthanide to the next. The energy above the hull mostly cancels these steps. These calculations overstate the lanthanides' contraction. In our r²SCAN tests against measured cells, insulators' volumes were typically 2% too large with Pr or Nd and 1 to 2% too small with Dy to Tm, against 0.5% too large with Y, La or Lu. Sm's empty 4f level may really lie below the conduction band, and narrow the gap.", "The earlier builds can't add it with PAW files that hold 4f electrons in the core. The runs started from the ground state's moments, but not from its filling of the f orbitals, and may have ended in another. The two runs' gaps are 1.24 eV with the coupling and 1.46 eV without it, and the gap that is given adds that change to the ground state's own. The run with the coupling was started afresh, and also from the state without it. The starts ended within 0.1 meV per atom of each other, and the first is given."]}, "run_times": {"relaxation_and_ground_state": ["The learned potential PET-OMat, first guess at the structure, which DFT may not use (20 atoms): 8 s on 4 vCPUs (AMD EPYC).", "Our DFT code, r²SCAN+rVV10 single point, 14 runs (spin-polarised): from 5 s (20 atoms, 12 k-points, light settings) to 75 s (40 atoms, 36 k-points) on 16 vCPUs, summing to 4.8 min.", "Our DFT code, r²SCAN+rVV10 single point, 2 runs (20 atoms, 12 k-points, light settings): 10 s and 15 s (spin-polarised) on 4 vCPUs (AMD EPYC).", "Our DFT code, r²SCAN+rVV10 relaxation (20 atoms, 24 k-points, spin-polarised, 6 steps): 91 s on 16 vCPUs (AMD EPYC).", "Our DFT code, r²SCAN+rVV10 single point with band energies, 2 runs (40 atoms, 36 k-points, spin-polarised): 53 s (bands at 26 k-points) and 87 s (bands at 56 k-points) on 16 vCPUs (AMD EPYC).", "Our DFT code, r²SCAN+rVV10 single point with band energies (40 atoms, 9 k-points, bands at 13 k-points, spin-polarised): 1.7 min on 16 vCPUs (Intel Xeon).", "Our DFT code, r²SCAN+rVV10+SOC single point with band energies, 2 runs (40 atoms, 9 k-points, bands at 13 k-points, with a search for the band edges over many further k-points): 3.2 min and 6.3 min (after an SCF without the coupling) on 16 vCPUs.", "Together these used 5.3 vCPU-hours."]}}